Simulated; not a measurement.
{"fragment": "AlHBr2", "formula": "AlHBr2", "face": "D0₂₃-ZrAl₃(110)", "about": "Part of a network of reactions for the thermal atomic layer deposition of ZrAl3 on itself. The slab was cut from the crystal at rev-vdW-DF2's lattice (a = 4.007, c = 17.296 Å), and is 8.6 Å thick, with its lowest 57% of atoms held and Al outermost. In rev-vdW-DF2 it had the lowest surface energy of 26 endings of 5 low-index faces that aren't polar, each in its smallest cell, at chemical potentials midway between those of the film's equilibria with its two neighbouring solids. In rev-vdW-DF2's tests of this slab with Cl, CO and an adatom, a finer k-mesh than the energies' moved an energy of adsorption by up to 0.03 eV (1.9%), a wider cell (where the site was the same) by 0.01 eV (0.7%), and more held layers by 0.05 eV (3.6%), where the percentages are of those energies' mean size. The film is taken to be this form of the crystal, though it may grow in another, or be amorphous.", "method": "Plane-wave PAW DFT. rev-vdW-DF2 made the structures and vibrations, from starts that learned potentials proposed, and r²SCAN+rVV10, optB88-vdW and RPBE are single points on those structures. optB88-vdW is close kin to rev-vdW-DF2, so their agreement shows little, and RPBE has no dispersion, so it binds large fragments too weakly. A star marks what is adsorbed. Each fragment is alone in its cell on a clean face, where a film that grows is crowded and rough. Energies are electronic, with no zero-point energy unless they say so. The slab is Al66Zr18, with its lowest 48 atoms held, in a cell of 1.47 nm² by 25 Å, with a dipole correction. Its k-mesh is 2×2 shifted for structures and 3×3 shifted for energies, which are extrapolated from a Gaussian smearing of 0.2 eV. Each energy had a search for lower electronic states. rev-vdW-DF2's also tested for a magnet, and the other methods have spin only where it found one. Free molecules and solids were relaxed in rev-vdW-DF2 too, in cells and meshes of their own, and each method has one cutoff for them and the slab. Atoms count as bonded within 1.22 times the sum of their covalent radii plus 0.1 Å, and hollows of different stacking aren't told apart. Wavenumbers are with the slab held still, so by the reduced mass the stretch of a bond to one of its atoms is too low, by up to about half where that atom is much the lighter.", "search": "The learned potential PET-MAD relaxed 112 starts, which were made by docking it at random sites. It then tried 64 changes to the lowest. Another learned potential relaxed 144 more starts. DFT relaxed 3 of the proposed structures.", "known_errors": ["Against 9 binding energies of H, O and small molecules on Ru, Rh and Ir, derived from measurements, the mean absolute error was 0.33 eV (29% of the mean size) in rev-vdW-DF2, 0.49 (43%) in r²SCAN+rVV10, 0.33 (29%) in optB88-vdW and 0.29 (25%) in RPBE. In rev-vdW-DF2, all of them were too strong. RPBE's error is mostly that of NH₃ and two alkanes, which it binds too weakly or not at all. In rev-vdW-DF2, 7 differences between them of over 0.2 eV (0.61 on average) were 25% off, and 100% had the right sign. So rev-vdW-DF2 missed our pass mark (0.2 eV and 25%, with differences under 50% off and 85% right in sign). Trends between faces are barely tested. No measured case had a halogen, a precursor or a large ligand, or was on Mo or a compound.", "In all 26 whole reactions that were checked against tabulated enthalpies (of metal halides, carbonyls and RuO₄), all four methods put the way from the gaseous precursor to the film too far uphill, by a mean 1.6 to 1.9 eV a molecule (47% to 57% of the mean size). Their spread doesn't show this error, and how it's shared among the steps is unknown.", "A random 75 early fragments were searched again, about three times as hard and from another seed. In rev-vdW-DF2 that found a state over 0.1 eV lower (3% of a mean formation energy) in 6 of them, by at most 0.8 eV. The larger ones among them had had about 50 to 65 starts on PET-MAD, where later ones have 112."], "first_starts_that_became_something_else_on_PET-MAD": {"AlBr2* + H*": 7, "AlHBr* + Br*": 5, "AlBr* + Br* + H*": 1}, "adsorption_energy_eV": {"reaction": "AlHBr2(g) → AlHBr2*", "rev-vdW-DF2": -2.34, "r²SCAN+rVV10": -2.52, "optB88-vdW": -2.28, "RPBE": -1.63, "range": "0.89 eV, 41% of their mean size (0.24 eV without RPBE)", "signs": "agree"}, "formation_energy_eV": {"reaction": "Al(solid) + 2 HBr(g) → AlHBr2* + 0.5 H2(g)", "rev-vdW-DF2": -3.98, "r²SCAN+rVV10": -4.19, "optB88-vdW": -4.16, "RPBE": -3.26, "range": "0.93 eV, 24% of their mean size (0.21 eV without RPBE)", "signs": "agree"}, "desorption": {"about": "Whole, by detailed balance with an ideal gas, assuming that every collision sticks with no barrier, on 15 sites a nm². It may react sooner. The adsorbate's atoms vibrate harmonically on a rigid slab, with imaginary modes and those under 50 cm⁻¹ raised to that, which understates the entropy of what is loosely bound.", "°C": [200, 300, 400], "rev-vdW-DF2_zero_point_change_on_adsorbing_eV": 0.02, "free_energy_of_adsorption_at_10_Pa_eV": {"rev-vdW-DF2": [-1.01, -0.75, -0.48], "r²SCAN+rVV10": [-1.2, -0.93, -0.67], "optB88-vdW": [-0.96, -0.69, -0.43], "RPBE": [-0.3, -0.04, 0.23]}, "log10_rate_constant_per_s": {"rev-vdW-DF2": [-7.0, -2.8, 0.1], "r²SCAN+rVV10": [-9.0, -4.5, -1.3], "optB88-vdW": [-6.4, -2.4, 0.5], "RPBE": [0.6, 3.4, 5.4], "range": [9.6, 7.9, 6.7], "range_without_RPBE": [2.6, 2.1, 1.8]}}, "in_rev-vdW-DF2": {"bonded": "Al to 3 Al and 1 Zr; Br to 1 Al (×2); H to 1 Al", "bonds_to_the_slab_Å": {"Al1–Al(s)": [2.64, 2.88, 3.02], "Al1–Zr(s)": [2.79], "Br2–Al(s)": [2.78], "Br3–Al(s)": [2.7], "H4–Al(s)": [1.75]}, "own_bonds_Å": {"Al1–Br2": 2.4, "Al1–Br3": 2.45, "Al1–H4": 1.8}, "bader_charge_e": -1.25, "bader_charges_e": {"Al1": 1.19, "Br2": -0.79, "Br3": -0.79, "H4": -0.84}, "work_function_eV": {"clean": 4.21, "with_it": 4.47}, "d_band_centre_of_the_bonded_atoms_when_clean_eV": 1.24, "largest_move_of_a_slab_atom_Å": 0.11, "wavenumbers_cm-1": "35 45 54 77 90 127 193 295 352 619 1049 1297", "poses_and_their_eV_above_it_on_the_structures_mesh": [["Al to 3 Al and 1 Zr; Br to 1 Al (×2); H to 1 Al", 0.0], ["Al to 4 Al and 1 Zr; Br to 1 Al (×2)", 0.25]], "structure_Å": "Al1 0.00 0.00 1.27; Br2 -0.60 1.97 2.51; Br3 -0.48 -2.00 2.60; H4 1.75 -0.14 1.69; Zr(s) -0.28 -0.13 -1.50; Al(s) 2.28 -0.58 0.08; Al(s) 0.20 -2.59 0.05; Al(s) -0.86 2.48 -0.21"}, "run_times": ["a search for a fragment's poses with the learned potential PET-MAD (88 atoms): 599 s on 16 vCPUs (Intel Xeon).", "relaxations with a learned potential, and not DFT (88 atoms): 21 s on one shared H100.", "rev-vdW-DF2 relaxation of a slab, 4 runs (84 to 88 atoms): 34 to 196 s each on 16 vCPUs (AMD EPYC, Intel Xeon).", "rev-vdW-DF2 single point on a slab, with a search for lower electronic states, 3 runs (84 to 88 atoms): 63 to 272 s each on 16 vCPUs (AMD EPYC, Intel Xeon).", "r²SCAN+rVV10 single point on a slab, with a search for lower electronic states, 2 runs (84 to 88 atoms): 99 to 171 s each on 16 vCPUs (AMD EPYC).", "optB88-vdW single point on a slab, with a search for lower electronic states, 2 runs (84 to 88 atoms): 35 to 56 s each on 16 vCPUs (AMD EPYC).", "RPBE single point on a slab, with a search for lower electronic states, 2 runs (84 to 88 atoms): 26 to 31 s each on 16 vCPUs (AMD EPYC).", "rev-vdW-DF2 force constants of an adsorbate by finite differences in the DFT code (88 atoms): 262 s on 16 vCPUs (AMD EPYC)."]}